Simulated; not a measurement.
{"formula": "BaCO3", "space_group": "Pnma", "property": "relaxed structure and ground state", "method": {"name": "HSEsol", "program": "dft", "in_general": "The crystal is relaxed with density functional theory in a plane-wave PAW code, using HSEsol, a hybrid of PBEsol with a quarter of exact exchange at short range, with spin. DFT starts from a learned potential's guess (PET-MAD or PET-OMat) where that lies near the starting structure, and from the starting structure too where the guess goes far. A few collinear magnetic orders are tried wherever a moment survives, and the relaxation keeps the starting symmetry unless such an order lowers it. All this is at 0 K, for perfectly ordered crystals, without zero-point energy, spin–orbit coupling, a Hubbard U or long-range dispersion forces. Here r²SCAN relaxes each crystal first and searches its magnetic orders. HSEsol then relaxes it again on a coarser k-mesh, and its energy is corrected to the usual mesh by the change that r²SCAN shows between the two. In HSE06, where we tested it, that leaves an error of about 2 meV per atom in an insulator, and up to 20 in a metal. Where both functionals give a crystal no moments and a gap of over 0.15 eV, and r²SCAN shows that the coarser mesh displaces its structure, that is corrected in the same way.", "caveats": ["HSEsol keeps HSE06's screening length, which HSE06's authors chose partly by its agreement with 13 solids' measured band gaps, and this crystal may have been among them."]}, "structure": {"cell": {"a": 6.357, "b": 5.268, "c": 8.847}, "sites": [["Ba", "4c", 0.246, 0.25, 0.0839], ["C", "4c", 0.0813, 0.25, 0.7444], ["O", "4c", 0.0878, 0.25, 0.5999], ["O", "8d", 0.0818, 0.0398, 0.8167]], "relaxed_in": "HSEsol", "starting_structure": "a measured one from the Crystallography Open Database", "before_relaxation": {"space_group": "Pnma", "cell": {"a": 6.434, "b": 5.315, "c": 8.904}, "sites": [["Ba", "4c", 0.2456, 0.25, 0.0836], ["C", "4c", 0.0783, 0.25, 0.7444], ["O", "4c", 0.0894, 0.25, 0.5989], ["O", "8d", 0.082, 0.0399, 0.8168]]}}, "values": {"volume_Å3_per_atom": 14.81, "density_g_per_cm3": 4.42, "formation_energy_eV_per_atom": -2.433, "band_gap_eV": 6.24, "least_direct_gap_eV": 6.24, "magnetic_order": "none"}, "measured": ["Measured at an unlisted temperature: a = 6.434 Å, b = 5.315 Å and c = 8.904 Å (Antao and Hassan, The Canadian Mineralogist, 2009; COD 9013804). The relaxed volume is 2.7% smaller. In the measured cell, the relaxed fractional coordinates put every atom within 0.02 Å of its measured place."], "notes_on_the_results": {"notes": ["Relaxed BaCO₃: space group Pnma, 20 atoms in the primitive cell, 14.81 Å³ per atom, 4.42 g/cm³", "Neighbours: Ba has 9 O at 2.71 to 2.84 Å. C has 3 O at 1.28 Å. O1 has 1 C at 1.28 Å and 3 Ba (1 at 2.71 and 2 at 2.84 Å). O2 has 1 C at 1.28 Å and 3 Ba (1 at 2.73, 1 at 2.79 and 1 at 2.81 Å). The shortest Ba–C distance is 3.18 Å.", "Formation energy: −2.433 eV per atom, from bcc Ba (space group Im-3m), graphite (space group P6_3/mmc) and O₂ molecules.", "Magnetism: no moments.", "r²SCAN had relaxed the crystal to 15.26 Å³ per atom.", "Band gap (HSEsol): 6.24 eV, direct, at Γ. On this structure r²SCAN's gap is 5.04 eV, and direct."]}, "run_times": {"this_calculation": ["r²SCAN single point, 4 runs (20 atoms): from 6 s (12 k-points) to 17 s (120 k-points) on 4 vCPUs (AMD EPYC), summing to 52 s.", "r²SCAN relaxation (20 atoms, 36 k-points, 6 steps): 8 s on 16 vCPUs (AMD EPYC).", "HSEsol relaxation (20 atoms, 12 k-points, 6 steps): 3.0 min on 16 vCPUs (AMD EPYC).", "r²SCAN single point with band energies (20 atoms, 36 k-points, bands at 72 k-points): 17 s on 16 vCPUs (Intel Xeon).", "r²SCAN single point with band energies (20 atoms, 36 k-points, bands at 4 k-points): 5 s on 4 vCPUs (AMD EPYC).", "HSEsol single point (20 atoms, 24 k-points): 34 s on 16 vCPUs (Intel Xeon).", "Together these used 68 vCPU-minutes."]}}